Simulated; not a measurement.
{"formula": "BaPtSb", "space_group": "P-6m2", "property": "Mössbauer parameters", "of": {"nucleus": "121Sb"}, "method": {"name": "r²SCAN+rVV10", "program": "dft", "known_error": "In our tests its isomer shifts missed 16 measured ones by 0.5 mm/s on average, and its quadrupole couplings missed 83 measured ones of various elements, three of them Sb's, by 10% in the median."}, "notes": ["The parameters are for atoms at rest. The coupling is eQVzz, for a tabulated quadrupole moment Q of −543 mb (Stone, IAEA, INDC(NDS)-0833, 2021).", "The isomer shift is against InSb, from the density at the nucleus by a straight line that is fitted to measured shifts. In our tests that line put InSb itself at +0.47 mm/s, and not at zero. How well it ranks similar crystals hasn't been tested.", "Spin–orbit coupling is left out, which can move the gradients at and beside Pt and Sb. In our tests it moved some heavy elements' by next to nothing, and Bi's in Bi₂Se₃ by over half."], "caution": "The crystal's structure or ground state is in some doubt; see the notes after the results.", "values": {"sites": {"Sb": {"isomer_shift_mm_per_s": 1.42, "quadrupole_coupling_mm_per_s": 6.16, "Vzz_1e21_V_per_m2": -14.0, "asymmetry": 0, "Vzz_axis": "along c"}}}, "structure": {"cell": {"a": 4.554, "c": 4.896}, "sites": [["Ba", "1a", 0, 0, 0], ["Pt", "1d", "1/3", "2/3", 0.5], ["Sb", "1f", "2/3", "1/3", 0.5]], "relaxed_in": "r²SCAN+rVV10", "starting_structure": "a calculated one from the Materials Project"}, "ground_state": {"method": "r²SCAN+rVV10", "program": "dft", "energy_above_hull_meV_per_atom": 0, "magnetic_order": "none"}, "notes_on_the_results": {"notes": ["By Löwdin's projections, Sb's valence shell holds 1.53 s and 3.62 p electrons, of which the p orbital along the axis of Vzz holds 1.33 electrons, and the two across it 1.14 each on average. These counts move charge from anions to cations, so they compare only between sites with like neighbours, and to about 0.03 electron. So small an imbalance says little about the gradient. In a few test crystals an s electron was worth about −19 mm/s of shift, and a p electron +1.", "The remaining notes are on the crystal's structure and ground state.", "Only estimates put some other structures of this formula higher, so one may still be lower. They rest partly on a stored DFT result in the DFT code's r²SCAN, shifted by a fit to the scale of the DFT code's r²SCAN+rVV10, and partly on a structure that a learned potential relaxed, and DFT didn't."]}, "run_times": {"this_property": ["r²SCAN+rVV10 single point with electric field gradients (3 atoms, 14,375 k-points): 41 s on 16 vCPUs (Intel Xeon).", "r²SCAN+rVV10 single point with electric field gradients (3 atoms, 5,508 k-points): 37 s on 4 vCPUs (Intel Xeon).", "r²SCAN+rVV10 single point (3 atoms, 3,150 k-points): 33 s on 4 vCPUs (Intel Xeon).", "Together these used 16 vCPU-minutes."]}}